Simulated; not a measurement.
{"formula": "VSe2", "space_group": "R3m", "property": "one free layer's structure and bands, and the energy to peel it off the crystal", "method": {"name": "r²SCAN+rVV10, with HSE06 for the gap that is marked so", "program": "dft", "known_error": "Layers with moments or a Hubbard U are all but untested against measurement, and in our tests of r²SCAN+rVV10 on others its exfoliation energies lay within the wide scatter of measurements for three crystals and 35% under the one measurement for a fourth, the gaps of 11 monolayers were on average a fifth narrower than tunnelling spectra give on a substrate (which itself narrows them), and the ionisation energies of three dichalcogenides were within 0.15 eV of the usual values on a substrate, so that with the narrow gaps their affinities came out 0.4 to 0.6 eV too large, while wide-gap BN's ionisation energy was 1.5 eV too small. Those tests were all without HSE06."}, "notes": ["Those differ slightly, which adds to the error of any difference between the runs, and can by itself fail a check.", "The layer's values leave out spin–orbit coupling.", "The free layer keeps the order of spins that it has within the crystal, though the crystal as a whole is antiferromagnetic, and no other was tried.", "The shortest contact between the crystal's layers is Se–Se.", "The layer was relaxed with about 14 Å of vacuum between its images, keeping its symmetry, and wasn't tested for distortions or unstable vibrations. Its cell is converged to about 0.3% by its stress, with any steps made between relaxations in fixed cells.", "The space group and the ground state are the bulk crystal's, as are the sizes of the errors in the later notes, though their warnings about the method hold for the layer too.", "The remaining notes are on the crystal's structure and ground state.", "Without a U, the gap in r²SCAN+rVV10 of a compound with moments on an open d shell can be several times too narrow.", "r²SCAN+rVV10 can choose the wrong magnetic order, or give one to a crystal that really has none."], "caution": "Some of these results are doubtful; see the notes after them.", "structure": {"free_layer": {"layer_group_in_its_standard_setting": "p-6m2", "cell": {"a": 3.336, "b": 3.336, "gamma": 120.0}, "columns": ["element", "x", "y", "height_Å", "moment_within_its_sphere_μB"], "atoms": [["V", 0.0, 0.0, 0.0, 1.05], ["Se", 0.6667, 0.3333, -1.581, -0.1], ["Se", 0.6667, 0.3333, 1.581, -0.1]], "relaxed_in": "r²SCAN+rVV10"}, "bulk_crystal": {"cell": {"a": 3.336, "c": 19.167}, "sites": [["V", "3a", 0, 0, 0], ["Se", "3a", 0, 0, 0.2509], ["Se", "3a", 0, 0, 0.416]], "relaxed_in": "r²SCAN+rVV10", "starting_structure": "a guess, made by putting other elements into another crystal's structure, and relaxing or resizing it with learned potentials"}}, "values": {"exfoliation_energy_meV_per_Å2": 21.7, "exfoliation_energy_meV_per_atom": 70, "layer_band_gap_eV": 0.64, "layer_gap_is_direct": true, "layer_valence_top_at": "K", "layer_conduction_bottom_at": "K", "layer_band_gap_hse06_eV": 0.92, "layer_ionisation_energy_eV": 5.93, "layer_electron_affinity_eV": 5.29, "layer_magnetic_order": "ferromagnetic", "layer_net_moment_μB_per_formula_unit": 1.0, "layer_thickness_between_outermost_nuclei_Å": 3.16, "layer_strain_when_freed_percent": 0.0, "layer_spacing_in_the_crystal_Å": 6.39, "shortest_contact_between_layers_Å": 3.76}, "ground_state": {"method": "r²SCAN+rVV10", "program": "dft", "energy_above_hull_meV_per_atom": 5, "magnetic_order": "antiferromagnetic", "kind_of_order_is_decided_in_this_method": false}, "notes_on_the_results": {"notes": ["Where the edges lie is less sure than the gap, since other valleys may come close.", "In HSE06, by the DFT code, at the same positions and without spin–orbit coupling, the layer's gap is 0.92 eV. The crystal's gap in HSE06 is 0.67 eV.", "The remaining notes are on the crystal's structure and ground state.", "The magnetic order is undecided, since the lowest states are too close to rank with confidence.", "The gap depends on the order: in r²SCAN+rVV10 and on the same k-points, another state, with a net moment of 1.0 μB per formula unit, has a gap that is 0.11 eV narrower."]}, "run_times": {"this_property": ["r²SCAN+rVV10 single point, 3 runs (spin-polarised): from 12 s (3 atoms, 81 k-points, cell with vacuum) to 26 s (6 atoms, 243 k-points) on 4 vCPUs (AMD EPYC), summing to 52 s.", "r²SCAN+rVV10 single point (6 atoms, 243 k-points, spin-polarised): 16 s on 16 vCPUs (AMD EPYC).", "r²SCAN+rVV10 relaxation in a fixed cell, 2 runs (3 atoms, 81 k-points, spin-polarised, cell with vacuum): 13 s (4 steps) and 15 s (2 steps) on 4 vCPUs (AMD EPYC).", "r²SCAN+rVV10 single point with band energies, 3 runs (3 atoms, 81 k-points, spin-polarised, cell with vacuum): from 18 s (bands at 20 k-points) to 31 s (bands at 98 k-points) on 4 vCPUs (AMD EPYC), summing to 68 s.", "HSE06 single point with band energies, 2 runs (spin-polarised): 32 s (3 atoms, 72 k-points, bands at 1 k-point, cell with vacuum) and 35 s (6 atoms, 64 k-points, bands at 4 k-points) on 16 vCPUs (AMD EPYC).", "PBEsol+U single point, 3 runs (25 k-points, spin-polarised): from 4 s to 8 s (both of those: 6 atoms) on 4 vCPUs (AMD EPYC), summing to 20 s.", "PBEsol+U search for the lowest filling of the orbitals, 2 runs (25 k-points, spin-polarised, light settings): 41 s (3 atoms, cell with vacuum) and 81 s (6 atoms) on 4 vCPUs (AMD EPYC).", "PBEsol+U single point (3 atoms, 25 k-points, spin-polarised, cell with vacuum): 7 s on 4 vCPUs (AMD EPYC).", "HSE06 single point with band energies, 2 runs (spin-polarised): 70 s (3 atoms, 72 k-points, bands at 1 k-point, cell with vacuum) and 5.2 min (6 atoms, 64 k-points, bands at 4 k-points) on 16 vCPUs (AMD EPYC).", "Together these used 2.4 vCPU-hours."]}}